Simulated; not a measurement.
{"formula": "RbPdH2F8", "space_group": "P-1", "property": "band gap", "method": {"name": "HSE06, without phonons or spin–orbit coupling", "program": "dft", "known_error": "In our one test on a magnet of a 4d or 5d metal HSE06's gap was about 2 eV wider than the measured one, and in 44 magnetic insulators of 3d metals it missed by 0.7 eV on average."}, "notes": ["The least direct gap is taken within one spin.", "HSE06's band edges were sought on its k-mesh, at points where the ground state's bands lie at or near their edges, and where its own levels pointed to a narrower gap. So a place that symmetry doesn't fix is usually taken from those bands, and is only rough.", "Coordinates of k are in the reciprocal axes of the conventional cell.", "The remaining notes are on the crystal's structure and ground state.", "r²SCAN can choose the wrong magnetic order, or give one to a crystal that really has none."], "caution": "The crystal's structure or ground state is in some doubt; see the notes after the results.", "values": {"band_gap_eV": 1.66, "gap_type": "indirect", "valence_top_at": "near k = (−0.22, 0.19, 0.11)", "conduction_bottom_at": "Γ", "least_direct_gap_eV": 1.74, "least_direct_gap_at": "zone-boundary point k = (0.5, 0, −0.5)", "sizes_of_the_largest_moments_within_atomic_spheres_μB": {"Pd": 0.42, "F": 0.16}}, "structure": {"cell": {"a": 4.836, "b": 5.056, "c": 7.913, "alpha": 94.02, "beta": 99.7, "gamma": 112.72}, "sites": [["Rb", "1a", 0, 0, 0], ["Pd", "1b", 0, 0, 0.5], ["H", "2i", 0.3038, 0.5219, 0.7956], ["F", "2i", 0.228, 0.2381, 0.3591], ["F", "2i", 0.2166, 0.7683, 0.4876], ["F", "2i", 0.2849, 0.2309, 0.7066], ["F", "2i", 0.3264, 0.6668, 0.8877]], "relaxed_in": "r²SCAN", "starting_structure": "a calculated one from the Alexandria database"}, "ground_state": {"method": "r²SCAN", "program": "dft", "energy_above_hull_meV_per_atom": 31, "band_gap_eV": 0.27, "magnetic_order": "ferromagnetic", "kind_of_order_is_decided_in_this_method": false}, "notes_on_the_results": {"notes": ["Both edges belong to the minority spin.", "The remaining notes are on the crystal's structure and ground state.", "The magnetic order is undecided, since the lowest states are too close to rank with confidence."]}, "run_times": {"this_property": ["HSE06 single point with band energies, 2 runs (12 atoms, 48 k-points, spin-polarised): 18 s (bands at 7 k-points) and 42 s (bands at 6 k-points) on 16 vCPUs."]}}